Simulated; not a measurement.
{"formula": "MgZn3S4", "space_group": "P-43m", "property": "point defect", "of": {"defect": "Zn vacancy"}, "method": {"name": "r²SCAN supercell at one k-point, searched from several starting structures in PBEsol, corrected for its size, and set against HSE06's band edges", "program": "VASP 6.6.1, with our DFT code for the band edges and the permittivity, and pydefect 0.10.1 for the correction", "known_error": "This sort of defect wasn't checked systematically, but donors' levels deeper than 0.1 eV were 0.4 eV from measured ones on average, and anion vacancies' 0.6 eV, and localised holes were up to 0.8 eV too deep; formation energies were 0.5 eV off for Schottky and Frenkel pairs, nearly all in halides, and a like calculation of neutral oxygen vacancies was 0.8 eV off."}, "notes": ["The remaining notes are on the crystal's structure and ground state.", "The gap in r²SCAN is typically 20 to 30% too narrow, by our tests."], "caution": "Some of these results are doubtful; see the notes after them.", "structure": {"cell": {"a": 5.458}, "sites": [["Mg", "1a", 0, 0, 0], ["Zn", "3c", 0, 0.5, 0.5], ["S", "4e", 0.2562, 0.2562, 0.2562]], "relaxed_in": "r²SCAN", "starting_structure": "a calculated one from the Materials Project"}, "values": {"host_band_gap_eV": 3.57, "stable_charges": [3, 2, 0, -1, -2], "further_charges_may_be_stable": true, "transition_levels": [{"charges": "+3/+2", "above_valence_band_eV": 0.2, "below_conduction_band_eV": 3.37}, {"charges": "+2/0", "above_valence_band_eV": 0.63, "below_conduction_band_eV": 2.94}, {"charges": "0/-1", "above_valence_band_eV": null, "below_conduction_band_eV": null}, {"charges": "-1/-2", "above_valence_band_eV": 1.56, "below_conduction_band_eV": 2.0, "kind": "hole localised at the defect"}], "formation_energy_with_fermi_level_at_valence_band_top_eV": {"+4": 1.59, "+3": 1.42, "+2": 1.62, "0": 2.87, "-1": 3.56, "-2": 5.12}, "formation_energy_with_fermi_level_in_mid_gap_eV": 1.56, "growth_for_these_energies": {"favours_the_defect": "most", "chemical_potentials_from_elements_at_0_K_eV": {"Zn": -1.96}, "in_equilibrium_with": ["the phases into which the crystal would decompose, in its place", "elemental S", "solid ZnS from the Materials Project"]}, "opposite_growth": {"chemical_potentials_from_elements_at_0_K_eV": {"Zn": 0.0}, "in_equilibrium_with": ["the phases into which the crystal would decompose, in its place", "elemental Zn"], "adds_to_formation_energy_eV": 1.96}, "unpaired_electrons": {"+3": 1, "+2": 0, "0": 0, "-1": 1, "-2": 0}, "capture_of_a_carrier": {"charge_before": -1, "captures": "electron", "zero_phonon_line_eV": 2.01, "relaxation_energy_eV": 0.49, "mean_phonon_energy_meV": 28, "huang_rhys_factor": 17.3, "classical_barrier_to_nonradiative_capture_eV": 1.16, "emission_peak_if_radiative_eV": 1.51, "emission_width_at_300_K_eV": 0.39}}, "ground_state": {"method": "r²SCAN", "program": "our DFT code", "energy_above_hull_meV_per_atom": 19, "magnetic_order": "none"}, "notes_on_the_results": {"notes": ["Charges from +4 to −2 were calculated, in a supercell of 48 atoms whose images lie 9.5 Å apart. There, at one mean-value k-point, away from Γ, VASP relaxed 41 defect structures with PBEsol, and then, with r²SCAN, the best at each charge that the defect held. A relaxation stops, often at its first step in the second functional, once it is predicted to gain under 4 meV more in the first or 8 meV in the second, and that gain is counted. One that runs out of steps may have up to 50 meV left. The size correction (after Kumagai and Oba) uses a static permittivity of 8.0.", "Aligned by the mean electrostatic potential, HSE06's valence-band top lies 0.46 eV below r²SCAN's, and its conduction-band bottom 0.17 eV above r²SCAN's, whose gap is 2.94 eV with the supercell's settings. Unless it is said below, a deep level stays put while those edges move, so its depth changes by that edge's shift.", "The level (+2/0) takes more than one electron at once, and there the charge +1 lies at most 0.63 eV higher (which is what a free hole adds to the charge of 0), so the size of any negative U isn't known. The level (0/−1) isn't settled, since if the localised hole comes out too deep, it comes out too near the valence band. The crossing (0/−2) doesn't depend on that, and lies 1.13 eV above the valence-band top. At the level (−1/−2) the hole is localised on a single S (one with 1 Mg and 2 Zn neighbours). Its energy is taken from the orbital that it empties, in the distorted cell with that orbital filled, since r²SCAN would spread it out, and moves with the valence-band top from r²SCAN to HSE06.", "At a charge of −2, its 4 nearest S (at first 2.34 Å away) move about 0.05 Å inwards. At a charge of 0, its 4 nearest S (at first 2.34 Å away) move by up to 0.5 Å inwards, and two S have formed a bond of 2.11 Å. At a charge of +2, one S atom nearby moves 2.9 Å, into the empty site, and then has 2 S at 2.18 Å. At a charge of +3, with one unpaired electron and 81% of the atoms' spin on two S, one S atom nearby moves 2.4 Å, into the empty site, and then has 2 S at 2.09 Å. At a charge of −1 the defect has the localised hole. 69% of its orbital is on one S. The S's 2 bonds to Zn, of 2.27 Å, lengthen by 0.09 Å, and its bond to Mg, of 2.36 Å, lengthens by 0.10 Å. The S moves 0.28 Å relative to those neighbours.", "At a charge of +4 it or the atoms near it can rearrange, but the best such structure that was found misses being stable by 0.18 eV where it comes nearest: one S atom nearby moves 1.9 Å towards the site, and then has 2 S at 1.98 to 2.11 Å, while one other S atom moves 1.9 Å towards the site, and 4 atoms have between them formed 3 S–S bonds of 1.98 to 2.11 Å.", "These energies put the crystal 19 meV per atom above its competing phases of other formulas, which is within the functional's error, so it is taken as level with them, which narrows the chemical potentials' range or fixes them.", "At a charge of −1 the defect can capture an electron from the conduction-band bottom, which frees 2.01 eV. The atoms then move, by 3.2 amu^½ Å in mass-weighted distance, and give 0.49 eV to phonons, so the emission peaks at 1.51 eV. Of that relaxation, 0.15 eV is the correction for the cell's size, mostly for the ions' polarisation beyond it. The motion and its forces are only those within the cell. By the forces that set off that motion, the phonons' mean energy is 28 meV, and so the Huang–Rhys factor is 17. That makes the band 0.28 eV wide at half its height in the cold, and 0.39 eV at 300 K. The two states' parabolas cross 1.2 eV up, which is the classical barrier to capture without light. Any error in HSE06's gap passes into these energies. Stiff modes rule the phonons' mean energy, so the Huang–Rhys factor is a lower bound. In our tests in GaN, this method's emission peaks were 0.15 to 0.9 eV too low.", "At a charge of 0 or above, the vacancy's holes can bond the anions around it in many ways. So further starting structures brought those anions together, or moved one towards the empty site. The most promising new structures, if any, were also relaxed in r²SCAN, and count where it finds them clearly lower. A still lower one isn't ruled out. That near the valence-band top, and at so high a charge, (+3/+2) may not lie in the gap at all, given the error of the correction for the cell's size.", "With the Fermi level at the valence-band top, Mg on Zn's site and a distant vacancy of Mg together cost 0.5 eV less, so there this vacancy may turn into such a pair.", "These numbers aren't settled, and are only for information. Counted from the valence-band top, the runs put the level (0/−1) at 0.69 eV.", "With the Fermi level less than 1.01 eV below the conduction-band bottom its energy is below zero, so it would form until it had pushed the Fermi level back.", "The size correction reaches 2.7 eV, so the energy at a charge of +4 is less sure. The level (+3/+2) lies inside r²SCAN's own valence band, and would leave the gap if it moved with that edge to HSE06's. Only the nearest neighbours are listed, so longer bonds may be left out. HSE06 often makes so wide a gap too narrow, by a few tenths of an eV or, in the widest, by over 2 eV, so levels may lie further from one edge or both than is given, and one just inside the true gap may be missed. The edges' error also passes into the formation energies of charged states, and of those with a shallow or localised carrier."]}, "run_times": {"this_property": ["Our DFT code, r²SCAN single point (8 atoms, 54 k-points): 6 s on 4 vCPUs (AMD EPYC).", "Our DFT code, HSE06 single point with band energies (8 atoms, 54 k-points, bands at 1 k-point): 13 s on 16 vCPUs (AMD EPYC).", "Our DFT code, r²SCAN single point with band energies (8 atoms, 108 k-points, bands at 4 k-points): 4 s on 4 vCPUs (AMD EPYC).", "Our DFT code, r²SCAN DFPT Γ-point phonons, permittivity and Born charges with their ground state (8 atoms, 5×5×5 k-mesh, further k-points of its own for the field's response): 27 s on 16 vCPUs (Intel Xeon).", "pydefect, finite-size charge corrections, 48 runs: 2 to 4 s each on 4 vCPUs, summing to 1.8 min.", "Its runs, timed or not, include those on the perfect crystal, and any on an element, but not those behind its hull of competing phases."]}}